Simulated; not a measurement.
{"formula": "CaPuBr6", "space_group": "R-3", "property": "band gap", "method": {"name": "HSE06, without phonons or spin–orbit coupling", "program": "dft", "known_error": "We have no test on such magnets, and in our tests on four magnetic dioxides of actinides HSE06 missed the measured gap by 0.3 eV on average."}, "notes": ["The least direct gap is taken within one spin.", "Spin–orbit coupling, which is left out, splits a partly filled f shell, and may change this gap markedly.", "Coordinates of k are in the reciprocal axes of the conventional cell.", "The remaining notes are on the crystal's structure and ground state.", "A partly filled 5f shell has several states in r²SCAN, and a calculation can end in one that is up to 0.1 eV per atom above the lowest, with another gap and another ranking of the magnetic orders.", "r²SCAN puts the filled 5f levels of plutonium too high and the empty ones too low, so the real gap may be much wider than r²SCAN's, as it was by 1.5 to 2 eV in our tests of three dioxides.", "r²SCAN+rVV10 can choose the wrong magnetic order, or give one to a crystal that really has none."], "caution": "The crystal's structure or ground state is in some doubt; see the notes after the results.", "values": {"band_gap_eV": 2.02, "gap_type": "indirect", "valence_top_at": "Γ", "conduction_bottom_at": "zone-boundary point k = (0, 0, 1.5)", "least_direct_gap_eV": 2.06, "least_direct_gap_at": "zone-boundary point k = (0, 0, 1.5)", "band_gap_with_spin_orbit_eV": null}, "structure": {"cell": {"a": 6.828, "c": 19.542}, "sites": [["Ca", "3a", 0, 0, 0], ["Pu", "3b", 0, 0, 0.5], ["Br", "18f", -0.0163, 0.3187, 0.5829]], "relaxed_in": "r²SCAN+rVV10", "starting_structure": "a calculated one from the Alexandria database"}, "ground_state": {"method": "r²SCAN+rVV10", "program": "dft", "energy_above_hull_meV_per_atom": 21, "band_gap_eV": 0.82, "band_gap_with_spin_orbit_eV": 0.89, "magnetic_order": "ferromagnetic", "kind_of_order_is_decided_in_this_method": false}, "notes_on_the_results": {"notes": ["Both edges belong to the majority spin.", "HSE06 with spin–orbit coupling isn't set up here for magnets. The change that the coupling makes in r²SCAN+rVV10 would leave a gap of 2.09 eV, but what it does to this partly filled shell there needn't hold in HSE06.", "The remaining notes are on the crystal's structure and ground state.", "The ground state's moments on plutonium are the spins alone, without the orbital moments that spin–orbit coupling brings. The real moments on plutonium, and their order, may be quite different, or they may vanish.", "The magnetic order is undecided, since the lowest states are too close to rank with confidence.", "The gap depends on the order: in r²SCAN+rVV10 and on the same k-points, another state, with opposed spins and no net moment, has a gap that is 0.11 eV wider."]}, "run_times": {"this_property": ["HSE06 single point with band energies, 2 runs (8 atoms, 3×3×3 k-mesh, bands at 3 k-points, spin-polarised): 2.0 to 3.8 min each on 16 vCPUs (Intel Xeon).", "PBEsol+U single point, 2 runs (8 atoms, 16 k-points, spin-polarised): 21 to 52 s each on 4 vCPUs (Intel Xeon).", "PBEsol+U search for the lowest filling of the orbitals (8 atoms, 16 k-points, spin-polarised, light settings): 2.5 min on 4 vCPUs (Intel Xeon).", "Together these used 1.8 vCPU-hours."]}}